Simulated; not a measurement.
{"formula": "ZnIn7", "space_group": "Fm-3m", "property": "orbital make-up of the electronic states", "method": {"name": "r²SCAN, with Löwdin's projections of the states", "program": "our DFT code", "known_error": "In our tests on 61 crystals, our DFT code and VASP agreed within 0.05 eV on a centre and 1 point on a share nine times in ten, but another choice of orbitals often changes a share by 10 to 60% of itself, and typically moves a centre by 0.1 eV, or by 0.3 for an early metal's d and 0.7 for a metal's p."}, "notes": ["Our DFT code projects the states on free atoms' orbitals, made orthogonal by Löwdin's method, and our own script averages over energy, so counts and shares are approximate.", "A shell's centre is the mean energy of the middle 80% of its filled states, over all its element's atoms, and its marks are the means around their 10% and 90% points. Its count includes its share of the bonds, so a formally empty shell has one too.", "In our tests against measurement (in arXiv:1505.05245 and arXiv:2007.11150), r²SCAN put the d states of Zn and Cd 1.6 to 3.2 eV too high.", "Energies are from the Fermi level, and states are counted down to −17 eV. A shell may have gaps between its marks, so its centre is a mean and needn't be a level. Weight in a distant band can pull a mark far out, and the centre too.", "Densities of states are of both spins, and are converged to about 5%, except beside narrow peaks and in dips. Those at the Fermi level are averaged over about 0.1 eV, so beside a steep edge they take in its tail.", "The rest of the states lies in shells that aren't named, such as most elements' outer s, or in no orbital, as between the atoms. Most metals' empty p shells aren't projected on, so their neighbours' counts and shares take in part of that weight.", "These states are calculated without spin–orbit coupling, which would split In 5p."], "structure": {"cell": {"a": 9.283}, "sites": [["Zn", "4a", 0, 0, 0], ["In", "4b", 0.5, 0.5, 0.5], ["In", "24d", 0, 0.25, 0.25]], "relaxed_in": "r²SCAN", "starting_structure": "a calculated one from the Alexandria database"}, "values": {"filled_shells": {"Zn 3d": {"electrons_per_atom": 10.0, "centre_eV": -7.34, "lower_mark_eV": -7.4, "upper_mark_eV": -7.2}, "In 5s": {"electrons_per_atom": 1.3, "centre_eV": -4.61, "lower_mark_eV": -8.6, "upper_mark_eV": -1.1}, "In 5p": {"electrons_per_atom": 1.8, "centre_eV": -3.71, "lower_mark_eV": -8.0, "upper_mark_eV": -0.6}}, "states_at_the_fermi_level_per_eV_per_atom": 0.39, "mean_states_per_eV_per_atom_in_ranges_from_the_fermi_level": {"−1.5 to 0 eV": 0.41, "−0.3 to 0 eV": 0.35, "0 to 0.3 eV": 0.43, "0 to 1.5 eV": 0.45}, "shares_at_the_fermi_level_percent": {"In 5p": 60, "In 5s": 30, "the rest": 10}, "states_at_the_fermi_level_per_eV_per_atom_of_its_element": {"Zn 3d": 0.005, "In 5s": 0.13, "In 5p": 0.27}}, "ground_state": {"method": "r²SCAN", "program": "our DFT code", "energy_above_hull_meV_per_atom": 76, "magnetic_order": "none"}, "run_times": {"this_property": ["Our DFT code, r²SCAN single point with density of states (8 atoms, 7×7×7 k-mesh, 12×12×12 k-mesh for the density of states): 12 s on 4 vCPUs (AMD EPYC)."]}}